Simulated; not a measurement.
{"formula": "Sc6FeSn2", "space_group": "P-62m", "property": "optical response and colour of a metal", "method": {"name": "r²SCAN", "program": "dft", "known_error": "In our tests on 21 metals, its reflectance near 633 nm missed the measured one by 4 percentage points in the median, but by 19 to 28 in copper, TiN and AuAl₂, and in an earlier test by 38 in VN."}, "notes": ["The spectrum is that of independent particles, without local fields or spin–orbit coupling. The free electrons' damping isn't calculated, but taken as 0.1 eV. The transitions between bands are smeared by 0.1 eV, and their lifetimes, which would smooth peaks and dips, are left out.", "A reflectance is a flat surface's at normal incidence, and the colour is that of its mirror reflection in daylight. They and ε are means over polarisations. The film is free-standing and has that mean ε, and the sunlight is AM1.5G. The sphere is far smaller than the wavelength, and a value for a range is a mean over photon energy. The dip is the lowest clear local minimum from 390 to 750 nm, and its place is only rough.", "These are the figures of the magnetic order that is given, and can change much with that order. The plasma energy and colour can be far off if the moments are false.", "The lowest plasmon is taken as the first energy at which ε₁ rises through zero with an ε₂ under 2, or under 5 if that zero is sharp. The strongest peak of energy loss can lie far higher. Over 8 eV ε₁ often grazes zero, so the plasmon can be many eV wide, and another zero could have counted. Its energy hasn't been tested against measurement.", "The remaining notes are on the crystal's structure and ground state.", "r²SCAN puts the magnetic metals Cr, Fe and Co too low in energy beside many of their compounds, so one that has been made can seem unstable, most of all where that element is among its competing phases.", "r²SCAN can give a metal moments that are too large, or that the real one lacks, and can choose the wrong order."], "values": {"unscreened_plasma_energy_of_free_electrons_eV": 1.71, "least_unscreened_plasma_energy_over_polarisations_eV": 0.91, "polarisation_of_plasmon_and_onset": "along c", "lowest_plasmon_eV": 13.99, "interband_onset_eV": null, "reflectance_percent": {"450 nm": 43, "550 nm": 46, "633 nm": 46, "650 nm": 47}, "permittivity_at_633_nm": {"ε1": 2.0, "ε2": 14}, "dip_in_reflectance": {"wavelength_nm": 400, "reflectance_percent": 38}, "interband_ε2": {"0.5 eV": 43, "0.75 eV": 40, "1 eV": 38, "1.25 eV": 28, "1.5 eV": 24, "2 eV": 14, "3 eV": 9.8, "5 eV": 6.7}, "colour_CIELAB": {"L*": 74, "a*": -1, "b*": 3, "C*": 4}, "sunlight_absorbed_by_an_opaque_piece_percent": 48, "daylight_through_a_10_nm_film_percent": 32, "width_of_hyperbolic_range_eV": 0.0, "absorption_of_a_small_sphere_in_water_um2_per_um3": {"400 to 700 nm": 18, "700 to 1350 nm": 5.9}, "mean_interband_ε2_from_800_to_2500_nm": 35}, "structure": {"cell": {"a": 7.663, "c": 3.986}, "sites": [["Sc", "3f", 0.4015, 0, 0], ["Sc", "3g", 0.7638, 0, 0.5], ["Fe", "1a", 0, 0, 0], ["Sn", "2d", "1/3", "2/3", 0.5]], "relaxed_in": "r²SCAN", "starting_structure": "a calculated one from the Alexandria database"}, "ground_state": {"method": "r²SCAN", "program": "dft", "energy_above_hull_meV_per_atom": 34, "magnetic_order": "ferrimagnetic"}, "notes_on_the_results": {"notes": ["The free electrons' plasma energy is 1.71 eV (0.9 across c and 2.7 along c). The plasmon is given for light polarised along c, where the crystal conducts best. That polarisation's ε₁ first rises through zero at 0.38 eV, but with an ε₂ of 28 that is too damped to count as a plasmon. The lowest zero that is sharp, or has little loss, is the plasmon at 13.99 eV.", "Up to 8 eV, the mean ε₂ of the transitions between bands has local peaks of 46 at 0.6 eV and 8.5 at 5.8 eV. For light polarised along c, the ε₂ of the transitions between bands is already over 1 at 0.3 eV, the lowest energy that is looked at, so no onset is given. A clear window, in which it stays under 1 just above the plasmon, is looked for only where the plasmon lies under 5 eV.", "At 633 nm, depending on the polarisation, it reflects 48% across c and 42% along c, a contrast of 6 points.", "The absorption of a small sphere of it in water has no strong, clear peak between 0.5 and 5 eV, but rises to 63 μm² per μm³ by 5 eV. The sphere's plasmon needs ε₁ near −3.5 and a small ε₂.", "From 4.79 eV to 5.39 eV, ε₁ is negative for one polarisation and positive for another, and that is the widest of several such stretches. But to count as hyperbolic it has to be larger in size than ε₂ in both, and no such range is 0.05 eV wide. Within that stretch it comes nearest at 5.21 eV, where ε is 0.44 + 6.3i across c and −0.48 + 6.9i along c."]}, "run_times": {"this_property": ["r²SCAN single point with independent-particle optics (9 atoms, 637 k-points, 149 bands, k·p interpolation between the k-points, spin-polarised): 73 s on 16 vCPUs (AMD EPYC)."]}}